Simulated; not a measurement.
{"formula": "LaBiO4", "space_group": "C2/c", "property": "point defect", "of": {"defect": "La on Bi's site"}, "method": {"name": "r²SCAN supercell at one k-point, searched from several starting structures in PBEsol, relaxed in VASP, given its energies by single points in our DFT code, corrected for its size, and set against HSE06's band edges", "program": "VASP 6.6.1 for the supercells' structures, with our DFT code for their energies, our DFT code for the band edges and the permittivity, and pydefect 0.10.1 for the correction", "known_error": "This sort of defect wasn't checked systematically, but donors' levels deeper than 0.1 eV were 0.4 eV from measured ones on average, and anion vacancies' 0.6 eV; formation energies were 0.5 eV off for Schottky and Frenkel pairs, nearly all in halides, and a like calculation of neutral oxygen vacancies was 0.8 eV off. All those tests but the oxygen vacancies' had VASP's energies for the supercells, and not our DFT code's. The cells weren't relaxed again in our DFT code, which would usually change the energies only slightly."}, "notes": ["Charges from +2 to −2 were calculated, in a supercell of 60 atoms whose images lie 10.5 Å apart. There, at one mean-value k-point, away from Γ, VASP relaxed 20 defect structures with PBEsol, and then, with r²SCAN, the best at each charge that the defect held. A relaxation stops, often at its first step in the second functional, once it is predicted to gain under 4 meV more in the first or 8 meV in the second, and that gain is counted. One that runs out of steps may have up to 50 meV left. The size correction (after Kumagai and Oba) uses a static permittivity of 14 to 22 by axis.", "Where La has a partly filled d or f shell, its levels are less sure, since r²SCAN misplaces such a shell.", "This La has no valence electron left to give once the defect's charge is −2, so at +2 the further holes are on the host's atoms. Only the nearest neighbours are listed, so longer bonds may be left out. In such a compound of Bi, HSE06's gap may be too wide as well as too narrow, and the levels' depths err with it. The edges' error also passes into the formation energies of charged states, and of those with a shallow or localised carrier.", "The remaining notes are on the crystal's structure and ground state.", "The gap in r²SCAN is typically 20 to 30% too narrow, by our tests."], "caution": "Some of these results are doubtful; see the notes after them.", "values": {"host_band_gap_eV": 2.45, "stable_charges": null, "transition_levels": [{"charges": "+2/+1", "above_valence_band_eV": 1.09, "below_conduction_band_eV": 1.36}, {"charges": "+1/0", "above_valence_band_eV": null, "below_conduction_band_eV": null}, {"charges": "0/-2", "above_valence_band_eV": null, "below_conduction_band_eV": null}], "formation_energy_with_fermi_level_at_valence_band_top_eV": {"+2": 0.03, "+1": null, "0": null, "-1": 4.03, "-2": 5.41}, "formation_energy_with_fermi_level_in_mid_gap_eV": null, "growth_for_these_energies": {"chemical_potentials_from_elements_at_0_K_eV": {"La": -9.64, "Bi": -3.3}, "in_equilibrium_with": ["solid BiO₂ from the Materials Project", "solid La₃BiO₇ from Alexandria"]}, "unpaired_electrons": {"+2": 0, "+1": null, "0": 0, "-2": 0}}, "structure": {"cell": {"a": 7.433, "b": 11.575, "c": 5.333, "beta": 128.98}, "sites": [["La", "4e", 0, 0.139, 0.25], ["Bi", "4e", 0, 0.5952, 0.25], ["O", "8f", 0.159, 0.2882, 0.6624], ["O", "8f", 0.2306, 0.4706, 0.2215]], "relaxed_in": "r²SCAN", "starting_structure": "a calculated one from the Open Quantum Materials Database"}, "ground_state": {"method": "r²SCAN", "program": "our DFT code", "energy_above_hull_meV_per_atom": 18, "magnetic_order": "none"}, "notes_on_the_results": {"notes": ["Aligned by the mean electrostatic potential, HSE06's valence-band top lies 0.79 eV below r²SCAN's, and its conduction-band bottom 0.27 eV above r²SCAN's, whose gap is 1.40 eV with the supercell's settings. These values leave out spin–orbit coupling, which widens the ground state's gap by 0.03 eV. Unless it is said below, a deep level stays put while those edges move, so its depth changes by that edge's shift.", "The formation energies and levels are from single points in our DFT code with r²SCAN, at the same k-point, on the structures that VASP relaxed: the perfect cell's and the defect's at charges of +2, +1, 0, −1 and −2. The elements' energies are our DFT code's too, as the chemical potentials are. The structures, the spins, the orbitals that decide which states count and the relaxation that follows a capture are VASP's. So are r²SCAN's own gap and band edges above.", "At a charge of −2, it has 6 O at 2.23 to 2.66 Å, where Bi had 6 O at 2.03 to 2.32 Å, and lies 0.3 Å off the site. At a charge of +1, with one unpaired electron and 68% of the atoms' spin on two O, it has 6 O at 2.30 to 2.47 Å, where Bi had 6 O at 2.03 to 2.32 Å, and one O atom has moved 2.2 Å off its site, and two O have formed a bond of 1.40 Å. At a charge of +2, it has 6 O at 2.27 to 2.51 Å, where Bi had 6 O at 2.03 to 2.32 Å, and one O atom has moved 2.1 Å off its site, and two O have formed a bond of 1.44 Å.", "At a charge of 0 it or the atoms near it can rearrange, but the best such structure that was found misses being stable by 0.42 eV where it comes nearest: it has 6 O at 2.32 to 2.43 Å, where Bi had 6 O at 2.03 to 2.32 Å, and 2 O atoms have moved 1.2 Å off their sites, and two O have formed a bond of 1.46 Å.", "By these energies the crystal can't form from O₂ at 1000 K and 1 bar (−1.10 eV for O), so the growth that needs the least of that gas is taken, whether or not it is the best.", "The closed shell at a charge of 0 came out unstable beside a stable open one, from whose structure it wasn't started. So a lower form or spin of it may have been missed, and its energy and levels aren't settled. That charge may be the lowest in mid-gap, so the energy there isn't settled.", "These numbers aren't settled, and are only for information. With the Fermi level at the valence-band top, the formation energy came out at 2.98 eV at a charge of 0.", "With two or more holes, this defect may have a lower structure than the search found, since two O atoms can then bond, and not every pair was tried. So the values that this is likeliest to change aren't given, and the others are for the structures that were found.", "The remaining notes are on the crystal's structure and ground state.", "The crystal lies 18 meV per atom above another structure of this formula, one from our own calculations in space group P2_1/c."]}, "run_times": {"this_property": ["Our DFT code, r²SCAN single point, 7 runs: from 10 s (12 atoms, 48 k-points) to 89 s (60 atoms, 1 k-point, spin-polarised, charged cell) on 4 vCPUs, summing to 5.6 min.", "Our DFT code, HSE06 single point with band energies (12 atoms, 90 k-points, bands at 1 k-point): 98 s on 16 vCPUs (AMD EPYC).", "Our DFT code, r²SCAN single point with band energies (12 atoms, 128 k-points, bands at 4 k-points): 13 s on 4 vCPUs (AMD EPYC).", "Our DFT code, r²SCAN DFPT Γ-point phonons, permittivity and Born charges with their ground state (12 atoms, 90 k-points, further k-points of its own for the field's response): 91 s on 16 vCPUs (AMD EPYC).", "pydefect, finite-size charge corrections, 22 runs: 2 to 5 s each on 4 vCPUs, summing to 53 s.", "Its runs, timed or not, include those on the perfect crystal, and any on an element, but not those behind its hull of competing phases."]}}